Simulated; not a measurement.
{"formula": "ScCo2B2C", "space_group": "I4/mmm", "property": "plasma frequency and Fermi velocity", "method": {"name": "r²SCAN", "program": "The DFT code and BoltzTraP2 26.3.1", "known_error": "In our tests on 28 metals, its plasma frequencies missed the measured ones by 13% in the median and were mostly too high, most of all in the magnets Fe and FeSn, at 1.7 and 2.6 times the measured."}, "notes": ["BoltzTraP2 interpolated the bands from 180 irreducible k-points. The sums over the Fermi surface are at 300 K, without spin–orbit coupling. The plasma frequency is Drude's, unscreened. All electrons are taken to have one mean free path λ, which isn't calculated. Correlations that make electrons heavier are left out.", "These are the figures of the magnetic order that is given, and can change much with that order.", "The remaining notes are on the crystal's structure and ground state.", "r²SCAN puts the magnetic metals Cr, Fe and Co too low in energy beside many of their compounds, so one that has been made can seem unstable, most of all where that element is among its competing phases.", "r²SCAN can give a metal moments that are too large, or that the real one lacks, and can choose the wrong order."], "structure": {"cell": {"a": 3.335, "c": 10.738}, "sites": [["Sc", "2a", 0, 0, 0], ["Co", "4d", 0, 0.5, 0.25], ["B", "4e", 0, 0, 0.3612], ["C", "2b", 0, 0, 0.5]], "relaxed_in": "r²SCAN", "starting_structure": "a calculated one from the Alexandria database"}, "values": {"plasma_frequency_eV": 3.04, "rms_fermi_velocity_1e5_m_per_s": 3.26, "resistivity_times_mean_free_path_1e-16_ohm_m2": 18.0, "lowest_plasma_frequency_eV": 1.97, "highest_plasma_frequency_eV": 3.45, "resistivity_times_mean_free_path_along_best_axis_1e-16_ohm_m2": 13.7, "resistivity_times_mean_free_path_along_worst_axis_1e-16_ohm_m2": 48.7}, "ground_state": {"method": "r²SCAN", "program": "dft", "energy_above_hull_meV_per_atom": 52, "magnetic_order": "antiferromagnetic"}, "notes_on_the_results": {"notes": ["The plasma frequency is 3.45 eV in the ab plane and 1.97 along c, with a root mean square of 3.04. On their own k-mesh, these sums have 0.33 states per eV and atom at the Fermi level.", "The resistivity times λ is 13.7 × 10⁻¹⁶ Ω m² in the ab plane and 48.7 along c, with a harmonic mean of 18.0."]}, "run_times": {"this_property": ["r²SCAN single point with band energies, 3 runs (12 atoms, 726 k-points, spin-polarised): from 15 s (bands at 72 k-points) to 19 s (bands at 320 k-points) on 16 vCPUs (AMD EPYC), summing to 50 s.", "BoltzTraP2, band interpolation and Boltzmann transport, 2 runs (12 atoms, 16 bands): 4 s (72 irreducible k-points) and 4 s (180 irreducible k-points) on 4 vCPUs (AMD EPYC).", "Together these used 14 vCPU-minutes."]}}